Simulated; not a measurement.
{"film": "amorphous In–Ga–Zn oxide (In:Ga:Zn = 1:2:1)", "defect": "an oxygen vacancy", "method": "Plane-wave PAW DFT in VASP 6.6.1, with the potentials In_d, Ga_d_GW, Zn, O and H, at 450 eV, in a periodic amorphous cell of about 72 metal atoms, made self-consistent at the one k-point (¼, ¼, ¼). Each run begins with a rough one in PBEsol, which in a charged cell gives a BRMIX warning, as it starts from neutral atoms. Every run is a single point at a structure that r²SCAN relaxed in our DFT code, in a cell that a learned potential had quenched. A defect's structure is a minimum from a search about one site. It needn't be the lowest there, nor its charge the stable one. The cell has one defect for about 100 O, and a uniform background cancels any charge. Its O are matched to the perfect film's by the least movement, which also names any vacant site, and a distance from the defect is from the nearest of that site and its H. r²SCAN and LAK are meta-GGAs, and HSE06 is a screened hybrid. A quadrupole coupling, as NMR sees it, is C_Q = eQV_zz/h, where V_zz is the largest principal value in size of the electric field gradient at the nucleus, with the atoms at rest and no spin. η is that tensor's asymmetry, from 0 to 1, and near 1 the sign of C_Q means little. Q is 2.85783 for ²H, −25.58 for ¹⁷O, 772 for ¹¹⁵In, 107 for ⁷¹Ga and 122 for ⁶⁷Zn, in mb (Pyykkö, Mol. Phys. 116, 1328, 2018), the last good to 8%. The cores are frozen, so their polarisation is left out. The atoms described are any H, any hydroxyl's O, the nearest metal to any H on metal and, where electrons are trapped, the nearby metal or pair of metals whose spheres gain most s electrons in r²SCAN. Beside an H, those must also match the metals that hold the electrons in our DFT code. If that leaves no O or no metal, the most changed one is added, which is that within 4 Å whose 1s level the defect moves most, up or down. In, Ga and Zn count as bonded to O within 2.65, 2.35 and 2.5 Å, and to H within 2.45, 2.2 and 2.25, and H to O within 1.3.", "film's_making": "The film is modelled by 8 cubic, periodic and stoichiometric cells of 171 atoms, with no surface and no hydrogen of their own. A learned potential cooled each from a melt, at 10 K/ps from 1,900 to 700 K, at no pressure. r²SCAN relaxed the cells to zero pressure, though a cube keeps a shear stress of about 1 GPa, and aged them: it put a vacancy (neutral, and +2) or a proton at each O, or a hydride beside each metal atom, relaxed, undid that and relaxed again, and kept any form that was over 0.04 eV lower with no O–O or metal–metal bond. A wider search can still find lower ones. A sputtered or ALD film isn't made so, and its structure may differ.", "known_errors": "Against PySCF's r²SCAN with all electrons in 11 small molecules, the gradients at In, Ga and Zn were on average 10 to 12% too small with the usual potentials, and 2 to 4% with semicore ones, which free the next s and p shells. With either they were about 4% too small at O, and 3% too large at H. In four cells of amorphous InGaZnO₄, semicore potentials raised In's by 10%, Ga's by 9% and Zn's by 4%. No value here is corrected for that. In five defects' cells with the usual potentials, a cutoff of 600 eV or four k-points moved an element's in r²SCAN by under 1% on average. No larger cell was tried, and no second code has repeated a film.", "lab_check": "Against seven measured couplings of Zn, Ga and O in crystalline oxides and hydroxides, r²SCAN's median miss was 20%, which misses our bar of 15%, LAK's 20% and HSE06's 18%. r²SCAN's were 20 to 26% too small at three Ga, 43% at the one Zn, and up to 17% too large at three O. With semicore potentials, which we tried afterwards, its median miss was 18%. We found none at In or H, or in a film.", "series": "Quadrupole couplings: oxygen vacancies in amorphous In–Ga–Zn oxide (In:Ga:Zn = 1:2:1)", "cell": {"name": "cell 1, site 142", "atoms_with_no_defect": "In18 Ga36 Zn18 O99", "side_Å": 12.86, "film's_density_g/cm³": 5.66}, "charge": "0", "metals_about_the_vacant_site_in_the_perfect_film": "InGa2", "atoms_within_4_Å_of_the_defect_or_described_below,_by_their_numbers_in_this_cell,_xyz_in_Å": "the vacant site: 0.00 0.00 0.00; In 8: -0.34 1.58 -0.04; Ga 33: -0.14 -1.15 -1.21; O 167: 2.24 -0.74 -0.48; O 94: -1.92 -1.48 -0.89; O 110: 1.52 1.44 1.54; Ga 36: 2.60 -0.01 1.18; O 102: -1.04 2.10 1.91; O 165: 0.36 -0.65 -2.97; In 6: 2.08 0.46 -2.20; O 122: 0.48 -2.95 -1.35; O 95: -1.44 2.12 -2.12; Zn 54: -3.19 -0.12 -1.05; In 16: 0.21 1.05 3.25; O 91: 1.37 2.39 -2.25; O 79: 1.99 -0.88 2.82; O 155: -1.07 -0.62 3.54; O 108: -3.51 1.26 0.38; O 134: -0.48 3.76 -0.26; O 106: -2.31 -2.69 1.85", "about_this_form": ["In r²SCAN this form's highest filled level lies 0.3 to 0.7 eV under the conduction edge. ", "The film doesn't go back once this defect is undone, so its changes include a lasting rearrangement."], "nuclei": [{"nucleus": "¹⁷O of atom 102", "is": "the most changed O within 4 Å", "neighbours_(and_how_many_O_each_metal_has)": "In at 2.05 Å (5 O), In at 2.11 Å (5 O), In at 2.14 Å (4 O)", "from_the_defect_Å": 3.02, "in_the_perfect_film": "In at 2.06 Å (5 O), In at 2.06 Å (5 O), In at 2.11 Å (5 O)", "moved_from_there_Å": 0.41, "in_the_perfect_film_in_r²SCAN": {"C_Q_MHz": 5.79, "η": 0.05}, "C_Q_MHz": {"r²SCAN": 6.09, "LAK": 5.61, "HSE06": 6.35}, "η": {"r²SCAN": 0.42, "LAK": 0.43, "HSE06": 0.44}}, {"nucleus": "¹¹⁵In of atom 8", "is": "a metal with a share of the trapped electrons", "neighbours": "O at 2.14, 2.19, 2.41 and 2.44 Å; nearest metal Ga at 2.98 Å", "from_the_defect_Å": 1.62, "in_the_perfect_film": "O at 2.06, 2.10, 2.17, 2.20 and 2.44 Å; nearest metal Ga at 2.95 Å", "moved_from_there_Å": 0.87, "s_electrons_gained_in_r²SCAN": 0.16, "in_the_perfect_film_in_r²SCAN": {"C_Q_MHz": -302, "η": 0.25}, "C_Q_MHz": {"r²SCAN": 354, "LAK": -358, "HSE06": 375}, "η": {"r²SCAN": 0.97, "LAK": 0.99, "HSE06": 0.99}}, {"nucleus": "⁷¹Ga of atom 33", "is": "a metal with a share of the trapped electrons", "neighbours": "O at 1.83, 1.89 and 1.91 Å; nearest metal In at 2.92 Å", "from_the_defect_Å": 1.68, "in_the_perfect_film": "O at 1.79, 1.86, 1.86 and 1.90 Å; nearest metal In at 3.11 Å", "moved_from_there_Å": 0.25, "s_electrons_gained_in_r²SCAN": 0.05, "in_the_perfect_film_in_r²SCAN": {"C_Q_MHz": 17.8, "η": 0.94}, "C_Q_MHz": {"r²SCAN": 20.2, "LAK": 20.4, "HSE06": 21.0}, "η": {"r²SCAN": 0.71, "LAK": 0.62, "HSE06": 0.69}}], "other_atoms_within_4_Å": {"columns": "the atom (and its neighbours), its distance from the defect in Å, C_Q in MHz in the perfect film in r²SCAN, the same here in r²SCAN, LAK and HSE06, and η here in r²SCAN", "rows": ["O 167 (In2Ga) 2.40 6.31 -3.85 -3.73 -4.05 0.65", "O 94 (InGaZn) 2.58 6.06 5.74 5.25 6.01 0.08", "O 110 (In3Ga, was In2Ga) 2.60 5.58 -2.02 -1.94 -2.14 0.42", "Ga 36 (5 O, was 4 O) 2.86 30.8 22.1 22.2 22.7 0.77", "O 165 (InGa2) 3.06 4.78 4.74 4.41 4.92 0.83", "In 6 (5 O) 3.06 207 201 199 211 0.12", "O 122 (Ga2Zn) 3.28 5.56 5.32 5.01 5.51 0.95", "O 95 (InGa2Zn) 3.33 2.47 -1.72 -1.75 -1.77 0.81", "Zn 54 (4 O, was 5 O) 3.36 31.9 35.0 35.5 35.5 0.90", "In 16 (5 O) 3.42 234 199 197 210 0.24", "O 91 (InGa2) 3.56 5.78 5.00 4.75 5.18 0.19", "O 79 (InGa2) 3.57 4.82 3.52 3.33 3.60 0.36", "O 155 (InGa2) 3.75 6.15 6.05 5.55 6.34 0.24", "O 108 (InGaZn, was In2GaZn) 3.75 -2.52 2.50 2.39 2.56 0.92", "O 134 (InGa2, was InGa2Zn) 3.79 -3.27 4.88 4.62 5.05 0.51", "O 106 (In2Ga) 3.99 5.56 5.31 4.84 5.57 0.93"]}, "run_times": ["r²SCAN ground state, with core levels and field gradients, in VASP, 2 runs (170 to 171 atoms): 574 to 694 s each on 16 vCPUs (AMD EPYC, Intel Xeon).", "LAK ground state, with core levels and field gradients, in VASP (170 atoms): 985 s on 16 vCPUs (AMD EPYC).", "HSE06 ground state, with core levels and field gradients, in VASP (170 atoms): 4,386 s on 16 vCPUs (AMD EPYC)."]}